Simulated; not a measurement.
{"formula": "CaZn3Al4", "space_group": "P4/mmm", "property": "optical response and colour of a metal", "method": {"name": "r²SCAN", "program": "dft", "known_error": "In our tests on 21 metals, its reflectance near 633 nm missed the measured one by 4 percentage points in the median, but by 19 to 28 in copper, TiN and AuAl₂, and in an earlier test by 38 in VN."}, "notes": ["The spectrum is that of independent particles, without local fields or spin–orbit coupling. The free electrons' damping isn't calculated, but taken as 0.1 eV. The transitions between bands are smeared by 0.1 eV, and their lifetimes, which would smooth peaks and dips, are left out.", "A reflectance is a flat surface's at normal incidence, and the colour is that of its mirror reflection in daylight. They and ε are means over polarisations. The film is free-standing and has that mean ε, and the sunlight is AM1.5G. The sphere is far smaller than the wavelength, and a value for a range is a mean over photon energy. The dip is the lowest clear local minimum from 390 to 750 nm, and its place is only rough.", "The lowest plasmon is taken as the first energy at which ε₁ rises through zero with an ε₂ under 2, or under 5 if that zero is sharp. The strongest peak of energy loss can lie far higher. Over 8 eV ε₁ often grazes zero, so the plasmon can be many eV wide, and another zero could have counted. Its energy hasn't been tested against measurement."], "values": {"unscreened_plasma_energy_of_free_electrons_eV": 5.62, "least_unscreened_plasma_energy_over_polarisations_eV": 3.93, "polarisation_of_plasmon_and_onset": "across c", "lowest_plasmon_eV": 13.55, "interband_onset_eV": null, "reflectance_percent": {"450 nm": 63, "550 nm": 62, "633 nm": 52, "650 nm": 50}, "permittivity_at_633_nm": {"ε1": 14, "ε2": 24}, "dip_in_reflectance": {"wavelength_nm": 700, "reflectance_percent": 46}, "interband_ε2": {"0.5 eV": 45, "0.75 eV": 37, "1 eV": 30, "1.25 eV": 22, "1.5 eV": 19, "2 eV": 27, "3 eV": 25, "5 eV": 3.4}, "colour_CIELAB": {"L*": 82, "a*": -5, "b*": -3, "C*": 6}, "sunlight_absorbed_by_an_opaque_piece_percent": 37, "daylight_through_a_10_nm_film_percent": 12, "width_of_hyperbolic_range_eV": 0.0, "absorption_of_a_small_sphere_in_water_um2_per_um3": {"400 to 700 nm": 8.6, "700 to 1350 nm": 6.2}, "mean_interband_ε2_from_800_to_2500_nm": 29}, "structure": {"cell": {"a": 4.19, "c": 8.38}, "sites": [["Ca", "1a", 0, 0, 0], ["Zn", "1b", 0, 0, 0.5], ["Zn", "2h", 0.5, 0.5, 0.1444], ["Al", "4i", 0, 0.5, 0.3215]], "relaxed_in": "r²SCAN", "starting_structure": "a calculated one from the Alexandria database"}, "ground_state": {"method": "r²SCAN", "program": "dft", "energy_above_hull_meV_per_atom": 20, "magnetic_order": "none"}, "notes_on_the_results": {"notes": ["The free electrons' plasma energy is 5.62 eV (6.3 across c and 3.9 along c). The plasmon is given for light polarised across c, where the crystal conducts best. That polarisation's ε₁ first rises through zero at 1.64 eV, but with an ε₂ of 15 that is too damped to count as a plasmon. The lowest zero that is sharp, or has little loss, is the plasmon at 13.55 eV.", "Up to 8 eV, the mean ε₂ of the transitions between bands has a local peak of 36 at 2.2 eV. For light polarised across c, the ε₂ of the transitions between bands is already over 1 at 0.3 eV, the lowest energy that is looked at, so no onset is given. A clear window, in which it stays under 1 just above the plasmon, is looked for only where the plasmon lies under 5 eV.", "Between 0.5 and 5 eV, a small sphere of it in water absorbs with its most prominent peak at 1.65 eV, where its cross-section for each volume is 9.8 μm² per μm³ and ε is 0.43 + 15i for the polarisation that absorbs most. By 5 eV that cross-section has risen further, to 69. The sphere's plasmon needs ε₁ near −3.5 and a small ε₂.", "From 2.23 eV to 2.45 eV, ε₁ is negative for one polarisation and positive for another, and that is the widest of several such stretches. But to count as hyperbolic it has to be larger in size than ε₂ in both, and no such range is 0.05 eV wide. Within that stretch it comes nearest at 2.36 eV, where ε is −6.9 + 34i across c and 8.0 + 36i along c."]}, "run_times": {"this_property": ["r²SCAN single point with independent-particle optics (8 atoms, 432 k-points, 79 bands, k·p interpolation between the k-points): 42 s on 4 vCPUs (AMD EPYC)."]}}